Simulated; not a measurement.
{"formula": "Mg5Pt10Si16", "space_group": "F-43m", "property": "electric field gradients and quadrupole couplings", "method": {"name": "r²SCAN", "program": "dft", "known_error": "These runs use's own PAW data, which differ from the ground state's."}, "notes": ["The gradients are for atoms at rest. Vzz is the tensor's principal value of largest size. A coupling is the size of eQVzz/h, for the isotope's tabulated quadrupole moment Q (Stone, IAEA, INDC(NDS)-0833, 2021). A site's number counts its element's sites in the structure's order.", "Spin–orbit coupling is left out, which can move the gradients at and beside Pt. In our tests it moved some heavy elements' by next to nothing, and Bi's in Bi₂Se₃ by over half."], "structure": {"cell": {"a": 12.607}, "sites": [["Mg", "4a", 0, 0, 0], ["Mg", "16e", 0.3437, 0.3437, 0.3437], ["Pt", "16e", 0.1264, 0.1264, 0.1264], ["Pt", "24f", 0.268, 0, 0], ["Si", "16e", 0.5721, 0.5721, 0.5721], ["Si", "48h", 0.1834, 0.1834, 0.9559]], "relaxed_in": "r²SCAN", "starting_structure": "a measured one from the Crystallography Open Database"}, "values": {"sites": {"Mg1": {"Vzz_1e21_V_per_m2": 0.0}, "Mg2": {"Vzz_1e21_V_per_m2": 0.51, "asymmetry": 0.0, "isotope": "25Mg", "quadrupole_coupling_size_MHz": 2.47, "highest_NQR_line_MHz": 0.742}, "Pt1": {"Vzz_1e21_V_per_m2": 11.2, "asymmetry": 0.0, "Vzz_axis": "along ⟨111⟩"}, "Pt2": {"Vzz_1e21_V_per_m2": 7.17, "asymmetry": 0.69, "Vzz_axis": "along ⟨110⟩"}, "Si1": {"Vzz_1e21_V_per_m2": 4.68, "asymmetry": 0.0}, "Si2": {"Vzz_1e21_V_per_m2": -2.93, "asymmetry": 0.74}}}, "ground_state": {"method": "r²SCAN", "program": "dft", "energy_above_hull_meV_per_atom": 0, "magnetic_order": "none"}, "notes_on_the_results": {"notes": ["By Löwdin's projections in the DFT code, Pt1's d orbitals hold 9.18 electrons, and dxy + dx²−y² − (dxz + dyz)/2 − dz² is −0.23, with z along the axis of Vzz; Pt2's d orbitals hold 9.01 electrons, and dxy + dx²−y² − (dxz + dyz)/2 − dz² is +0.17, with z along the axis of Vzz. These counts move charge from anions to cations, so they compare only between sites with like neighbours, and to about 0.03 electron. A positive imbalance makes Vzz more positive, but uneven p orbitals, which aren't counted, often outweigh it.", "The gradient at Pt1 and Pt2 is what is left of large parts that cancel.", "At Mg2, Si1 and Si2, a coarser mesh of k-points may change the gradient by up to a quarter, or by 0.04 × 10²¹ V/m² where it is small.", "We haven't compared a gradient at Pt1 and Pt2 with measurement, so the known error doesn't cover it."]}, "run_times": {"this_property": ["r²SCAN single point with electric field gradients (31 atoms, 6×6×6 k-mesh): 90 s on 4 vCPUs (Intel Xeon).", "r²SCAN single point with electric field gradients on a coarser k-mesh as a check (31 atoms, 5×5×5 k-mesh): 51 s on 4 vCPUs (Intel Xeon).", "r²SCAN single point (31 atoms, 6×6×6 k-mesh): 18 s on 16 vCPUs (AMD EPYC).", "Together these used 14 vCPU-minutes."]}}